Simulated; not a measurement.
{"formula": "YIrSi", "space_group": "P2_1/c", "property": "Bader charges", "method": {"name": "r²SCAN, with Bader's analysis of the density", "program": "our DFT code", "known_error": "In our tests on over 100 crystals, our DFT code's and VASP's mean charges of an element differed by 0.01 e in the median, and by about 0.3 e at most, in perchlorates, where our DFT code's match a calculation with all the electrons."}, "notes": ["A Bader charge is not an oxidation state: in a salt it's usually smaller, and in an alloy it also counts how the atoms share the space.", "Our own script averages the atoms' charges, and gives any maximum of the density on a bond between two like atoms of a non-metal or metalloid to those atoms.", "Electrons between the atoms, as in an electride, count as an atom's unless the density has a maximum there.", "The values leave out spin–orbit coupling."], "caution": "The crystal's structure or ground state is in some doubt; see the notes after the results.", "structure": {"cell": {"a": 5.771, "b": 5.549, "c": 7.673, "beta": 114.4}, "sites": [["Y", "4e", 0.2037, 0.1307, 0.3811], ["Ir", "4e", 0.3808, 0.6007, 0.2968], ["Si", "4e", 0.2314, 0.6289, 0.5401]], "relaxed_in": "r²SCAN", "starting_structure": "a calculated one from the Alexandria database"}, "values": {"mean_charges_e": {"Y": 1.76, "Ir": -2.11, "Si": 0.35}, "mean_basin_volumes_Å3": {"Y": 14.6, "Ir": 26.3, "Si": 15.0}}, "ground_state": {"method": "r²SCAN", "program": "our DFT code", "energy_above_hull_meV_per_atom": 23, "magnetic_order": "none"}, "notes_on_the_results": {"notes": ["The remaining notes are on the crystal's structure and ground state.", "The crystal lies 23 meV per atom above another structure of this formula, one from the Materials Project in space group Pnma."]}, "run_times": {"this_property": ["Our DFT code, r²SCAN single point with Bader charges (12 atoms, 420 k-points): 20 s on 16 vCPUs (Intel Xeon)."]}}